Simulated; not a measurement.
{"formula": "La2BiAs3", "space_group": "Imm2", "property": "refractive index and optical absorption", "method": {"name": "r²SCAN+rVV10 by independent particles, moved to HSE06's gap, without excitons, local fields, phonons or spin–orbit coupling", "program": "dft", "known_error": "In our test on PbTe, whose gap spin–orbit coupling nearly closes, this method falsely made it a solar cell of 28% efficiency."}, "notes": ["If p, d or f levels of Bi form a band edge, spin–orbit coupling mixes them, which can brighten a weak or forbidden transition, though not one that parity forbids, and can shrink the spread between polarisations. r²SCAN+rVV10 misplaces the f levels of La, so the transitions from or to them are unreliable.", "The remaining notes are on the crystal's structure and ground state.", "Without spin–orbit coupling, the gap in r²SCAN+rVV10 of a compound of Pb, Bi or Po can be far wider than the real one, as it is in PbTe and Bi₂Te₃.", "With spin–orbit coupling a gap in r²SCAN+rVV10 is usually too narrow, so it needn't be nearer the real one than the gap without."], "caution": "Some of these results are doubtful; see the notes after them.", "structure": {"cell": {"a": 4.305, "b": 18.428, "c": 4.384}, "sites": [["La", "4d", 0, 0.3345, 0], ["Bi", "2a", 0, 0, 0.0715], ["As", "2b", 0, 0.5, -0.008], ["As", "4d", 0, 0.167, 0.0064]], "relaxed_in": "r²SCAN+rVV10", "starting_structure": "a calculated one from the Alexandria database"}, "values": {"refractive_index_at_long_wavelengths": 4.64, "electronic_permittivity": 21.9, "refractive_index_at_589_nm": 4.59, "refractive_index_at_589_nm_by_polarisation": {"along a": 3.77, "along b": 4.87, "along c": 5.15}, "birefringence_at_long_wavelengths": 1.344, "birefringence_at_589_nm": 1.383, "abbe_number": null, "onset_of_direct_absorption_at_1_per_μm_eV": 0.64, "onset_above_band_gap_eV": 0.34, "onset_of_direct_absorption_at_10_per_μm_eV": 1.04, "direct_absorption_at_589_nm_per_μm": 54, "efficiency_of_an_ideal_solar_cell_0.5_μm_thick_by_direct_absorption_percent": 4.5}, "ground_state": {"method": "r²SCAN+rVV10", "program": "dft", "energy_above_hull_meV_per_atom": 41, "magnetic_order": "none"}, "notes_on_the_results": {"notes": ["Spin–orbit coupling takes much of HSE06's gap, so this spectrum, which lacks it, may be far from the real one.", "Every transition is moved up by 0.05 eV, which makes the least direct gap 0.36 eV, as in HSE06. The band gap in HSE06 is 0.30 eV, and without phonons nothing is absorbed between the two.", "The transition across r²SCAN+rVV10's least direct gap, at Γ, is forbidden or nearly so: its Kane energy 2|p|²/m is under 0.01 eV. The first transition at that point whose mean Kane energy is 1 eV or more lies 0.31 eV higher.", "Some polarisation reaches 1 per μm at 0.61 eV, and at 1.19 eV all of them do, a spread of 0.58 eV. By axis, it is first reached at 0.61 eV along a, 1.19 eV along b and 0.66 eV along c.", "Up to 7 eV, the mean ε₂, smoothed by 0.1 eV, has peaks of 21 at 2.1 eV and 26 at 2.9 eV.", "Light of 589 nm lies above the direct gap, so the index there is the real part of a complex one, which we haven't tested and which can change fast with the wavelength. The mean index doesn't rise from 656 nm to 486, where it is 4.76 and 3.87, so it has no Abbe number.", "The mean indices, the absorption, its onsets and the efficiency are from n and k averaged over the three principal polarisations, whose permittivities are the eigenvalues of the complex tensor. The electronic permittivity is the mean of those eigenvalues in the static limit, and so needn't be the mean index squared. At 589 nm the three polarisations have indices of 3.77, 4.87 and 5.15, and coefficients 4πk/λ of 76, 17 and 70 per μm. Where the polarisations differ much, a real film or powder can be far from their mean, depending on its grains' size and orientation.", "Sunlight (AM1.5G) offers 69.0 mA/cm² above the band gap of 0.30 eV, of which a film 500 nm thick on a mirror, with no reflection at its front, absorbs 61.8 by direct transitions. With only the radiative loss of a perfect absorber with that gap, a film's efficiency would be 4.5%.", "Spin–orbit coupling, which is left out, leaves little or no band gap, and may move the onsets too. A solar cell's efficiency could be far from this one.", "The onsets share the error of HSE06's gap. In our tests on 27 semiconductors to which it gave under 1 eV, HSE06 missed the measured gap by 0.2 eV on average."]}, "run_times": {"this_property": ["HSE06 single point with band energies, 2 runs (6 atoms, 144 k-points): 40 s (bands at 4 k-points) and 41 s (bands at 5 k-points) on 16 vCPUs (AMD EPYC).", "r²SCAN+rVV10 single point with independent-particle optics (6 atoms, 200 k-points, 97 bands, k·p interpolation between the k-points): 84 s on 4 vCPUs (AMD EPYC).", "r²SCAN+rVV10 single point with independent-particle optics (6 atoms, 200 k-points, 1 k-point for the optics, 33 empty bands): 39 s on 4 vCPUs (AMD EPYC).", "Together these used 30 vCPU-minutes."]}}